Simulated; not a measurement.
{"formula": "NaLiB2N2H10", "space_group": "P-1", "property": "electronic permittivity and Born charges", "method": {"name": "HSE06 perturbation theory, with the ions held, on the structure from r²SCAN", "program": "dft", "known_error": "In our tests of HSE06 on 19 crystals without moments, the electronic permittivity was typically 2% from the measured one, and at worst 35% too low, but no tested crystal was molecular or hydrogen-bonded."}, "notes": ["The indices and the reflectance, at normal incidence, hold well below the gap and above the vibrations, and the polarisability is by Clausius and Mossotti's relation. A single permittivity is a mean over directions, and the single index and the reflectance follow from the mean electronic permittivity. The principal indices are listed lowest first, and the birefringence is their spread.", "Tensors have x along a and y in the plane of a and b, and a Born tensor is that of the atom at its site's listed position, with a row for each direction of the field. An element's sites are numbered in the structure's order.", "The structure's stability wasn't tested in HSE06.", "The remaining notes are on the crystal's structure and ground state.", "The gap in r²SCAN is typically 20 to 30% too narrow, by our tests."], "caution": "The crystal's structure or ground state is in some doubt; see the notes after the results.", "values": {"electronic_permittivity": 2.33, "refractive_index": 1.53, "principal_refractive_indices": [1.516, 1.523, 1.542], "birefringence": 0.026, "reflectance_below_the_gap": 0.043, "electronic_polarisability_Å3_per_formula_unit": 10.2, "electronic_permittivity_tensor": [[2.34, -0.01, -0.03], [-0.01, 2.32, 0.03], [-0.03, 0.03, 2.34]], "born_charges_e": [{"site": "Na", "mean": 1.06, "tensor": [[1.0, -0.01, -0.05], [-0.04, 1.05, 0.06], [-0.06, 0.04, 1.15]]}, {"site": "Li", "mean": 0.98, "tensor": [[1.06, -0.09, 0.01], [-0.13, 0.92, 0.11], [-0.03, 0.08, 0.97]]}, {"site": "B1", "mean": 0.7, "tensor": [[0.82, -0.08, -0.2], [-0.06, 0.6, 0.06], [-0.13, 0.1, 0.66]]}, {"site": "B2", "mean": 0.72, "tensor": [[0.64, -0.08, 0.04], [0, 0.59, 0.05], [0.02, 0.05, 0.92]]}, {"site": "N1", "mean": -0.92, "tensor": [[-1.33, 0, 0.33], [0.01, -0.72, -0.07], [0.35, -0.05, -0.72]]}, {"site": "N2", "mean": -0.98, "tensor": [[-0.7, 0.08, 0.01], [0.05, -0.73, -0.14], [0.04, -0.18, -1.5]]}, {"site": "H1", "mean": -0.38, "tensor": [[-0.28, 0.14, -0.05], [0.09, -0.6, 0.13], [0, 0.1, -0.26]]}, {"site": "H2", "mean": 0.18, "tensor": [[0.26, 0.01, -0.05], [0, 0.24, -0.09], [-0.08, -0.14, 0.02]]}, {"site": "H3", "mean": -0.38, "tensor": [[-0.52, -0.21, -0.03], [-0.21, -0.36, -0.03], [-0.09, -0.1, -0.25]]}, {"site": "H4", "mean": -0.36, "tensor": [[-0.23, -0.01, -0.05], [0.01, -0.2, -0.02], [-0.14, -0.02, -0.66]]}, {"site": "H5", "mean": 0.2, "tensor": [[0.33, 0.16, 0], [0.11, 0.09, 0.01], [0, 0, 0.19]]}, {"site": "H6", "mean": 0.21, "tensor": [[0.08, 0.04, -0.03], [0.02, 0.31, -0.05], [-0.08, 0, 0.24]]}, {"site": "H7", "mean": -0.41, "tensor": [[-0.59, -0.24, 0], [-0.15, -0.38, 0], [0.04, 0.01, -0.26]]}, {"site": "H8", "mean": -0.37, "tensor": [[-0.22, 0.13, -0.06], [0.09, -0.57, 0.05], [-0.03, 0.13, -0.31]]}, {"site": "H9", "mean": -0.45, "tensor": [[-0.57, 0.16, 0.17], [0.18, -0.33, -0.13], [0.28, -0.16, -0.44]]}, {"site": "H10", "mean": 0.2, "tensor": [[0.26, 0.01, -0.04], [0.04, 0.1, 0.09], [-0.07, 0.15, 0.24]]}]}, "structure": {"cell": {"a": 5.056, "b": 7.147, "c": 8.777, "alpha": 102.55, "beta": 101.36, "gamma": 109.6}, "sites": [["Na", "2i", 0.1476, 0.268, 0.4813], ["Li", "2i", 0.4907, 0.061, 0.8697], ["B", "2i", -0.0366, 0.8717, 0.2478], ["B", "2i", 0.3551, 0.6894, 0.6967], ["N", "2i", 0.1078, 0.7573, 0.1429], ["N", "2i", 0.4883, 0.2214, 0.1163], ["H", "2i", 0.0452, 0.9756, 0.7941], ["H", "2i", -0.0232, 0.6825, 0.0262], ["H", "2i", 0.0974, 0.5725, 0.6704], ["H", "2i", 0.1159, 0.9365, 0.3904], ["H", "2i", 0.1325, 0.6419, 0.1868], ["H", "2i", 0.2677, 0.1704, 0.0979], ["H", "2i", 0.2911, 0.2366, 0.7577], ["H", "2i", 0.3625, 0.8316, 0.6373], ["H", "2i", 0.4738, 0.5898, 0.6231], ["H", "2i", 0.5394, 0.341, 0.0678]], "relaxed_in": "r²SCAN", "starting_structure": "a calculated one from the Open Quantum Materials Database"}, "ground_state": {"method": "r²SCAN", "program": "dft", "energy_above_hull_meV_per_atom": 34, "magnetic_order": "none"}, "notes_on_the_results": {"notes": ["The remaining notes are on the crystal's structure and ground state.", "Learned potentials relaxed some other structures of this formula and put them higher, and DFT didn't calculate them, so one may still be lower."]}, "run_times": {"this_property": ["HSE06 single point (32 atoms, 12 k-points): 12 s on 16 vCPUs (AMD EPYC).", "HSE06 DFPT permittivity and Born charges with their ground state (32 atoms, 12 k-points, further k-points of its own for the field's response): 42 s on 16 vCPUs (AMD EPYC).", "Together these used 14 vCPU-minutes."]}}